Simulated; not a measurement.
{"formula": "KZnPuO5", "space_group": "C2/c", "property": "band gap", "method": {"name": "HSE06, without phonons or spin–orbit coupling", "program": "dft", "known_error": "We have no test on such magnets, and in our tests on four magnetic dioxides of actinides HSE06 missed the measured gap by 0.3 eV on average."}, "notes": ["Spin–orbit coupling, which is left out, splits a partly filled f shell, and may change this gap markedly.", "The remaining notes are on the crystal's structure and ground state.", "A partly filled 5f shell has several states in r²SCAN, and a calculation can end in one that is up to 0.1 eV per atom above the lowest, with another gap and another ranking of the magnetic orders.", "r²SCAN puts the filled 5f levels of plutonium too high and the empty ones too low, so the real gap may be much wider than r²SCAN's, as it was by 1.5 to 2 eV in our tests of three dioxides.", "r²SCAN can choose the wrong magnetic order, or give one to a crystal that really has none."], "caution": "The crystal's structure or ground state is in some doubt; see the notes after the results.", "structure": {"cell": {"a": 7.311, "b": 9.535, "c": 8.001, "beta": 116.66}, "sites": [["K", "4e", 0, 0.3316, 0.25], ["Zn", "4e", 0, 0.6948, 0.25], ["Pu", "4a", 0, 0, 0], ["O", "4e", 0, 0.0609, 0.25], ["O", "8f", 0.0879, 0.19, 0.5986], ["O", "8f", 0.2172, 0.4365, 0.9025]], "relaxed_in": "r²SCAN", "starting_structure": "a calculated one from the Alexandria database"}, "values": {"band_gap_eV": 2.75, "gap_type": "direct", "valence_top_at": "Γ", "conduction_bottom_at": "Γ", "least_direct_gap_eV": 2.75, "band_gap_with_spin_orbit_eV": null}, "ground_state": {"method": "r²SCAN", "program": "dft", "energy_above_hull_meV_per_atom": 97, "band_gap_eV": 1.51, "band_gap_with_spin_orbit_eV": 1.09, "magnetic_order": "antiferromagnetic"}, "notes_on_the_results": {"notes": ["HSE06 with spin–orbit coupling isn't set up here for magnets. The change that the coupling makes in r²SCAN would leave a gap of 2.34 eV, but what it does to this partly filled shell there needn't hold in HSE06.", "The remaining notes are on the crystal's structure and ground state.", "The ground state's moments on plutonium are the spins alone, without the orbital moments that spin–orbit coupling brings. The real moments on plutonium, and their order, may be quite different, or they may vanish."]}, "run_times": {"this_property": ["HSE06 single point with band energies, 2 runs (16 atoms, 30 k-points, spin-polarised): 8.9 min (bands at 4 k-points) and 9.0 min (bands at 6 k-points) on 16 vCPUs (Intel Xeon).", "PBEsol+U single point, 2 runs (16 atoms, 12 k-points, spin-polarised): 16 to 32 s each on 4 vCPUs (Intel Xeon).", "PBEsol+U search for the lowest filling of the orbitals (16 atoms, 12 k-points, spin-polarised, light settings): 18 s on 4 vCPUs (Intel Xeon).", "Together these used 4.8 vCPU-hours."]}}